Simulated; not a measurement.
{"formula": "In6MoO12", "space_group": "R-3", "property": "refractive index and optical absorption", "method": {"name": "r²SCAN by independent particles, moved to HSE06's gap, without excitons, local fields, phonons or spin–orbit coupling", "program": "dft", "known_error": "In our tests on 54 crystals with direct gaps over 1.2 eV, it missed the refractive index measured below the gap by 3% on average, while Abbe numbers were about a quarter too high, and absorption near the edge was often only half the measured."}, "notes": ["The onsets share the error of HSE06's gap. In our tests on 25 oxides of early transition metals to which it gave 2 to 4 eV, HSE06 missed the measured gap, mostly an edge of absorption, by 0.4 eV on average, and was usually too wide.", "Coordinates of k are in the reciprocal axes of the conventional cell.", "The remaining notes are on the crystal's structure and ground state.", "The gap in r²SCAN is typically 20 to 30% too narrow, by our tests."], "values": {"refractive_index_at_long_wavelengths": 2.21, "electronic_permittivity": 4.87, "refractive_index_at_589_nm": 2.31, "refractive_index_at_589_nm_by_polarisation": {"across c": 2.34, "along c": 2.26}, "birefringence_at_long_wavelengths": 0.063, "birefringence_at_589_nm": 0.076, "abbe_number": 14, "onset_of_direct_absorption_at_1_per_μm_eV": 3.76, "onset_above_band_gap_eV": 0.09, "onset_of_direct_absorption_at_10_per_μm_eV": 3.88, "direct_absorption_at_589_nm_per_μm": 0, "efficiency_of_an_ideal_solar_cell_0.5_μm_thick_by_direct_absorption_percent": 0.4}, "structure": {"cell": {"a": 9.508, "c": 8.95}, "sites": [["In", "18f", 0.0336, 0.2497, 0.6444], ["Mo", "3a", 0, 0, 0], ["O", "18f", 0.0171, 0.1768, 0.8814], ["O", "18f", 0.0195, 0.2187, 0.3946]], "relaxed_in": "r²SCAN", "starting_structure": "a calculated one from the Alexandria database"}, "ground_state": {"method": "r²SCAN", "program": "dft", "energy_above_hull_meV_per_atom": 32, "magnetic_order": "none"}, "notes_on_the_results": {"notes": ["Every transition is moved up by 0.95 eV, which makes the least direct gap 3.72 eV, as in HSE06. The band gap in HSE06 is 3.67 eV, and without phonons nothing is absorbed between the two.", "The transition across r²SCAN's least direct gap, at the zone-boundary point k = (0, 1, 0.5), is forbidden or nearly so: its Kane energy 2|p|²/m is under 0.01 eV. The first transition at that point whose mean Kane energy is 1 eV or more lies 0.58 eV higher.", "The polarisations' onsets lie close together: their spread, from where one reaches 1 per μm to where all do, is 0.03 eV.", "Up to 11 eV, the mean ε₂, smoothed, has peaks of 8.5 at 4.3 eV and 3.0 at 7.4 eV."]}, "run_times": {"this_property": ["HSE06 single point with band energies (19 atoms, 54 k-points, bands at 3 k-points): 88 s on 16 vCPUs (AMD EPYC).", "r²SCAN single point with independent-particle optics, 2 runs (19 atoms, 100 k-points): 10 s (1 k-point for the optics, 34 empty bands) and 3.5 min (58 empty bands) on 4 vCPUs (AMD EPYC).", "Together these used 38 vCPU-minutes."]}}